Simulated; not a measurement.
{"formula": "La5Si3O", "space_group": "I4/mcm", "property": "magnetic ground state among collinear orders", "method": {"name": "r²SCAN", "program": "dft", "known_error": "On metals with no moment on V to Ni or in an f shell in our tests, it told rightly whether a magnet has a net moment or is an antiferromagnet in 4 of 7, gave moments to 7 of 18 that have no magnetic order, and made weak magnets' moments several times too large. Its competing phases and elements may have used one too. Put on one zero, their energies agreed within 0.13 meV per atom in nine of ten, but about one magnetic run in fifty ended in another state."}, "notes": ["The moments are spins alone, and a site's is that within a sphere whose radius is about 0.4 of its atom's shortest bond.", "A label such as La1 counts that element's sites, in the structure's order.", "The polarisation is averaged over about 0.1 eV."], "caution": "Some of these results are doubtful; see the notes after them.", "values": {"magnetic_order": "ferromagnetic", "kind_of_order_is_decided_in_this_method": true, "net_moment_μB_per_formula_unit": 1.03, "magnetisation_T": 0.051, "site_moments_μB": {"La1": 0.2, "La2": 0.03}, "spin_polarisation_at_fermi_level_percent": 48, "list_of_orders": [{"order": "parallel spins", "energy_meV_per_magnetic_atom": 0}, {"order": "spins opposed in half of the La1–La1 pairs at 5.74 Å", "energy_meV_per_magnetic_atom": 15.9}, {"order": "no moments", "energy_meV_per_magnetic_atom": 17.7}]}, "structure": {"cell": {"a": 8.116, "c": 14.296}, "sites": [["La", "4c", 0, 0, 0], ["La", "16l", 0.1638, 0.6638, 0.1478], ["Si", "4a", 0, 0, 0.25], ["Si", "8h", 0.3824, 0.8824, 0], ["O", "4b", 0, 0.5, 0.25]], "relaxed_in": "r²SCAN", "starting_structure": "a calculated one from the Alexandria database"}, "ground_state": {"method": "r²SCAN", "program": "dft", "energy_above_hull_meV_per_atom": 18}, "notes_on_the_results": {"notes": ["By their coarse meshes of k-points, the list's energies can be several meV off.", "DFT often gives a metal weak moments that the real one lacks, so this one's may not be real.", "This is the lowest state found from ten collinear starts. The list's distances and energies, per magnetic atom, are from rougher runs with fewer k-points, on the structure relaxed from parallel spins. With the two compared states relaxed and with the full k-points, the best other state lies 5.3 meV per magnetic atom higher. Most of the moment lies outside the spheres of the atoms that count as magnetic, so these energies aren't couplings between those atoms' spins. The atoms that count as magnetic here are 1/5 of the La."]}}